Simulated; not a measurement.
{"material": "amorphous SiO₂/largely crystalline HfO₂ with an oxide layer of 75% Yb and 25% Be", "family": "dipole layers between amorphous silica and largely crystalline hafnia", "design": {"dopant": "Be", "codopant": "Yb", "share": 75}, "added_cations_1e14_per_cm2": {"Be": 1.81, "Yb": 5.44}, "method": "Learned potentials made this structure. NEP89 quenched the two films, and PET-MAD relaxed them, and then, with every mass set to 25 u, melted the middle of the stack at 5000 K, held it at 3200 K for 4.5 ps, cooled it to 1400 K in 9 ps and then to 100 K, and relaxed it. r²SCAN in VASP at 420 eV (PAW, Γ point, dipole correction) then relaxed it for up to 12 steps, towards 0.12 eV/Å. Atoms tagged 0 stayed where the potentials put them, and those tagged 2 moved as one body. A threshold shift is the vacuum step of a blank, which is the same stack with a layer of HfO₂, less this stack's. The learned potential is poor for open 4f shells, so it melted Lu in place of Yb, and only the DFT relaxation tells the two apart. There Yb is trivalent, with its 4f electrons held in the core, so their levels are left out of the gap. Our DFT code has no PAW file of Eu, Gd or Yb with 4f in the core, so VASP calculated these cells. The undoped ones are our DFT code's.", "check_against_measurements": "This method missed its check: for six elements, differences between mean shifts were 0.32 V off, where 0.25 was allowed and predicting no change gives 0.44. That supports a large change's direction, and not its size. The other quantities are unchecked. No measured shift was compared for Be. No measured shift was compared for Yb.", "limits": "There is no silicon channel, gate metal or fixed charge, and the layer was put at the interface by hand. The potentials have no explicit long-range electrostatics. PET-MAD's energies favour large dipoles more than r²SCAN's do, so it probably exaggerates differences between layers. The slab's free faces can set its gap. The melt's height is fixed by an assumed volume for each oxide, which the added thickness mostly repeats.", "note": "This is one small glass. Its step scatters from glass to glass by 0.6 to 1.2 V, depending on the layer, so only the mean of many is a prediction. A state's shares are of its weight inside VASP's PAW spheres, and another division would give other shares.", "zero_of_the_shifts": "The blank only adds HfO₂ to HfO₂, which should shift nothing, yet its vacuum step lies 0.26 ± 0.05 V from that of the stack with no layer, for an unknown cause. So the zero of these shifts is unsure by about that much, and those from the blank were mostly more negative than the measured ones.", "threshold_shift_of_all_cells_V": {"mean": -0.31, "standard_error": 0.082, "cells": 125, "mean_from_the_stack_with_no_layer": -0.051}, "r2SCAN": {"vacuum_step_hafnia_less_silica_eV": -0.602, "slab_gap_eV": 4.252, "highest_filled_state_shares": {"O": 0.94, "Si": 0.0, "Hf": 0.06, "Yb": 0.0, "Be": 0.0}, "lowest_empty_state_shares": {"O": 0.19, "Si": 0.02, "Hf": 0.73, "Yb": 0.05, "Be": 0.01}, "threshold_shift_V": -0.957, "largest_force_left_eV_per_angstrom": 0.262, "dopants": {"Be": {"effective_coordination_number": 2.95, "oxygen_bond_angstrom": 1.541, "share_of_its_oxygens_on_Si": 0.33, "share_of_its_oxygens_on_Hf": 0.83}, "Yb": {"effective_coordination_number": 5.19, "oxygen_bond_angstrom": 2.189, "share_of_its_oxygens_on_Si": 0.5, "share_of_its_oxygens_on_Hf": 0.5}}, "Si_O_Si_bridges": 37, "oxygens_on_one_Si": 21, "O_O_bonds": 0}, "structure_from_the_learned_potentials": {"cell_angstrom": [10.5, 10.5, 29.0], "elements": "O O Si O O O O Si Si O O Si O O O Si O O Si Si Si O O Si O O O Si O O Si Si O O O O O Si Si O O O Si Si O O Si O O Si O O O O O O O O O Si O Si Si O O O O Si Si O O Si O Hf O Hf O Hf Hf O O Hf Hf O O O O Hf O O O O O O O Hf O Hf O Hf O Hf O O Hf O O Hf O O O Hf O Hf O O O O O Hf O O O Hf O O O O Hf Hf O Hf Hf Hf O O O Hf O O O O O Hf O O Yb Yb O O Yb Be Yb O Yb O O O O Yb O Be O", "tags": "0111010001010011100100100000110011000100101011101110101000011010111101111122111211212222112221121111121221112222222211111211121212211212222112221111111111111111111", "positions_angstrom": [[2.293, 9.936, 7.301], [10.406, 2.688, 12.55], [5.458, 8.059, 12.144], [2.794, 5.529, 10.798], [10.026, 10.475, 7.506], [9.463, 7.986, 12.619], [7.614, 9.796, 6.197], [3.198, 8.731, 6.707], [0.568, 2.601, 8.774], [4.036, 1.026, 13.55], [9.346, 1.275, 5.409], [2.51, 1.31, 12.992], [1.461, 1.271, 8.782], [9.196, 4.045, 5.541], [1.019, 1.655, 16.399], [6.46, 6.54, 9.837], [5.016, 6.758, 12.923], [6.15, 9.936, 8.353], [1.002, 10.329, 8.201], [7.672, 4.126, 12.731], [3.392, 6.002, 7.583], [3.493, 7.612, 7.86], [7.947, 7.007, 10.361], [0.441, 7.893, 5.906], [5.853, 1.203, 6.391], [0.282, 7.858, 7.548], [1.754, 5.787, 7.649], [6.083, 5.442, 6.848], [5.861, 5.396, 10.725], [3.746, 9.81, 9.736], [0.398, 6.431, 8.358], [9.341, 2.633, 6.33], [8.493, 3.64, 14.058], [4.017, 3.247, 10.659], [2.081, 8.043, 5.634], [0.166, 2.857, 7.232], [4.703, 9.292, 6.225], [3.023, 4.192, 9.814], [6.062, 10.117, 6.736], [10.09, 9.16, 5.325], [1.068, 6.216, 12.619], [6.029, 2.026, 8.852], [1.606, 6.653, 11.211], [9.2, 10.286, 6.101], [1.095, 9.506, 9.612], [1.547, 3.725, 9.405], [2.702, 3.852, 14.392], [9.614, 5.577, 7.763], [8.087, 3.256, 11.398], [2.627, 5.793, 17.875], [9.874, 2.377, 9.851], [6.267, 6.156, 8.291], [4.544, 9.238, 12.596], [4.55, 5.86, 6.382], [2.691, 2.999, 12.958], [10.116, 6.56, 5.395], [7.469, 5.895, 6.075], [5.995, 3.833, 6.852], [8.076, 2.392, 7.31], [5.356, 9.782, 9.782], [3.61, 5.141, 14.178], [9.087, 5.544, 6.186], [9.41, 2.169, 11.409], [3.85, 4.76, 8.553], [2.291, 0.399, 11.651], [2.347, 8.112, 11.267], [5.582, 8.05, 10.366], [2.372, 9.614, 10.624], [6.465, 2.39, 7.334], [8.748, 0.758, 11.794], [0.539, 6.565, 9.947], [8.242, 7.19, 11.981], [2.468, 1.424, 19.049], [2.59, 2.348, 17.274], [4.594, 0.444, 21.665], [8.086, 1.706, 23.244], [9.636, 3.545, 16.45], [10.047, 5.21, 17.659], [7.764, 4.254, 15.903], [6.332, 2.857, 23.673], [5.885, 0.244, 10.957], [7.986, 10.284, 19.404], [9.832, 4.291, 22.142], [9.166, 8.741, 15.268], [4.593, 5.694, 21.66], [9.839, 0.415, 23.618], [1.083, 0.449, 21.661], [4.588, 6.953, 23.241], [7.815, 4.416, 17.958], [6.821, 1.448, 19.053], [9.842, 8.107, 23.671], [8.089, 8.422, 21.858], [4.591, 8.42, 21.853], [6.229, 9.612, 20.127], [6.623, 4.197, 20.099], [4.587, 1.706, 23.244], [0.604, 9.866, 17.657], [10.366, 2.586, 14.625], [6.442, 2.84, 15.871], [8.102, 2.94, 19.397], [4.707, 9.096, 18.13], [1.084, 1.706, 23.243], [9.356, 6.053, 15.844], [1.083, 3.173, 21.852], [1.085, 6.957, 23.238], [2.99, 9.477, 20.057], [1.223, 4.118, 14.897], [8.005, 7.625, 16.425], [6.343, 0.416, 23.616], [4.586, 3.168, 21.849], [2.836, 5.664, 23.604], [9.839, 9.543, 22.145], [8.082, 5.699, 21.661], [2.835, 4.287, 22.139], [8.084, 3.172, 21.854], [1.078, 5.697, 21.658], [6.097, 8.361, 15.934], [9.542, 1.442, 19.241], [6.117, 6.984, 19.347], [5.148, 1.568, 15.32], [9.778, 9.51, 20.06], [2.836, 8.104, 23.67], [3.081, 6.453, 19.285], [0.424, 10.163, 15.7], [7.516, 9.265, 17.74], [6.337, 5.664, 23.617], [4.354, 1.15, 17.102], [6.336, 8.105, 23.675], [4.362, 7.861, 19.673], [6.342, 9.539, 22.147], [8.094, 0.448, 21.663], [0.774, 0.252, 19.37], [7.645, 5.894, 19.605], [6.335, 4.291, 22.144], [6.316, 0.342, 14.067], [9.834, 2.858, 23.671], [2.836, 0.414, 23.612], [8.088, 6.954, 23.245], [2.835, 2.855, 23.669], [2.354, 4.166, 18.013], [9.393, 0.808, 14.844], [1.088, 8.423, 21.847], [9.833, 5.665, 23.614], [2.839, 9.539, 22.144], [1.369, 1.019, 14.077], [8.816, 6.812, 18.214], [8.278, 10.079, 13.48], [0.157, 7.122, 14.291], [7.051, 8.259, 12.496], [9.559, 4.479, 19.745], [4.852, 6.726, 15.213], [5.133, 0.03, 13.076], [4.415, 4.842, 12.231], [3.732, 6.163, 16.792], [4.542, 0.458, 19.3], [1.131, 6.309, 17.488], [8.034, 5.712, 12.637], [1.355, 8.673, 14.894], [6.112, 3.676, 12.851], [6.023, 2.36, 10.795], [6.787, 5.971, 15.662], [5.979, 9.028, 17.302], [3.535, 2.901, 15.447]]}, "structure_after_r2SCAN": {"cell_angstrom": [10.5, 10.5, 29.0], "elements": "O O Si O O O O Si Si O O Si O O O Si O O Si Si Si O O Si O O O Si O O Si Si O O O O O Si Si O O O Si Si O O Si O O Si O O O O O O O O O Si O Si Si O O O O Si Si O O Si O Hf O Hf O Hf Hf O O Hf Hf O O O O Hf O O O O O O O Hf O Hf O Hf O Hf O O Hf O O Hf O O O Hf O Hf O O O O O Hf O O O Hf O O O O Hf Hf O Hf Hf Hf O O O Hf O O O O O Hf O O Yb Yb O O Yb Be Yb O Yb O O O O Yb O Be O", "tags": "0111010001010011100100100000110011000100101011101110101000011010111101111122111211212222112221121111121221112222222211111211121212211212222112221111111111111111111", "positions_angstrom": [[2.293, 9.936, 7.301], [10.328, 2.523, 12.533], [5.353, 7.988, 12.115], [2.771, 5.476, 10.815], [10.026, 10.475, 7.506], [9.4, 8.051, 12.529], [7.614, 9.796, 6.197], [3.198, 8.731, 6.707], [0.568, 2.601, 8.774], [3.944, 0.976, 13.434], [9.346, 1.275, 5.409], [2.386, 1.228, 12.936], [1.461, 1.271, 8.782], [9.196, 4.045, 5.541], [0.77, 1.538, 16.329], [6.438, 6.557, 9.822], [4.857, 6.711, 12.899], [6.15, 9.936, 8.353], [1.002, 10.329, 8.201], [7.684, 4.153, 12.638], [3.392, 6.002, 7.583], [3.493, 7.612, 7.86], [7.937, 7.031, 10.292], [0.441, 7.893, 5.906], [5.853, 1.203, 6.391], [0.282, 7.858, 7.548], [1.754, 5.787, 7.649], [6.083, 5.442, 6.848], [5.849, 5.454, 10.76], [3.697, 9.748, 9.702], [0.398, 6.431, 8.358], [9.341, 2.633, 6.33], [8.442, 3.611, 13.972], [4.053, 3.223, 10.632], [2.081, 8.043, 5.634], [0.166, 2.857, 7.232], [4.703, 9.292, 6.225], [3.032, 4.157, 9.808], [6.062, 10.117, 6.736], [10.09, 9.16, 5.325], [0.948, 6.147, 12.589], [6.029, 2.026, 8.852], [1.563, 6.584, 11.211], [9.2, 10.286, 6.101], [1.057, 9.466, 9.578], [1.551, 3.713, 9.398], [2.553, 3.722, 14.316], [9.614, 5.577, 7.763], [8.118, 3.351, 11.279], [2.391, 5.589, 17.809], [9.863, 2.328, 9.818], [6.267, 6.156, 8.291], [4.444, 9.182, 12.525], [4.55, 5.86, 6.382], [2.535, 2.906, 12.865], [10.116, 6.56, 5.395], [7.469, 5.895, 6.075], [5.995, 3.833, 6.852], [8.076, 2.392, 7.31], [5.306, 9.739, 9.756], [3.501, 4.99, 14.125], [9.087, 5.544, 6.186], [9.329, 2.148, 11.349], [3.85, 4.76, 8.553], [2.184, 0.32, 11.6], [2.304, 8.038, 11.238], [5.538, 8.03, 10.325], [2.328, 9.538, 10.599], [6.465, 2.39, 7.334], [8.461, 0.828, 11.685], [0.505, 6.516, 9.944], [8.21, 7.207, 11.904], [2.149, 1.201, 18.911], [2.388, 2.165, 17.184], [4.22, 0.151, 21.467], [7.712, 1.413, 23.046], [9.386, 3.418, 16.374], [9.712, 5.057, 17.594], [7.524, 4.159, 15.756], [5.958, 2.564, 23.475], [5.797, 0.187, 10.959], [7.652, 10.07, 19.289], [9.458, 3.998, 21.944], [8.964, 8.61, 15.172], [4.219, 5.401, 21.462], [9.465, 0.122, 23.42], [0.708, 0.156, 21.462], [4.214, 6.66, 23.043], [7.472, 4.233, 17.789], [6.47, 1.212, 18.925], [9.467, 7.814, 23.473], [7.715, 8.129, 21.66], [4.217, 8.127, 21.654], [5.874, 9.343, 19.947], [6.268, 3.936, 19.904], [4.213, 1.413, 23.046], [0.326, 9.686, 17.519], [10.217, 2.48, 14.621], [6.24, 2.712, 15.674], [7.745, 2.716, 19.191], [4.404, 8.931, 17.932], [0.709, 1.413, 23.045], [9.072, 5.92, 15.759], [0.709, 2.88, 21.653], [0.711, 6.664, 23.04], [2.65, 9.244, 19.875], [1.077, 4.001, 14.831], [7.751, 7.504, 16.303], [5.968, 0.122, 23.418], [4.212, 2.875, 21.651], [2.461, 5.371, 23.405], [9.465, 9.25, 21.946], [7.708, 5.406, 21.463], [2.46, 3.994, 21.941], [7.709, 2.879, 21.655], [0.703, 5.404, 21.46], [5.871, 8.271, 15.771], [9.183, 1.211, 19.102], [5.74, 6.73, 19.153], [4.958, 1.404, 15.244], [9.443, 9.283, 19.877], [2.462, 7.811, 23.471], [2.734, 6.281, 19.226], [0.243, 10.025, 15.592], [7.232, 9.08, 17.622], [5.962, 5.371, 23.419], [4.136, 1.007, 17.018], [5.962, 7.812, 23.476], [4.036, 7.691, 19.472], [5.968, 9.246, 21.949], [7.72, 0.155, 21.464], [0.44, 0.053, 19.236], [7.252, 5.652, 19.431], [5.96, 3.998, 21.946], [6.202, 0.272, 13.962], [9.46, 2.565, 23.473], [2.462, 0.122, 23.413], [7.714, 6.661, 23.047], [2.461, 2.562, 23.471], [2.32, 3.956, 17.944], [9.26, 0.695, 14.707], [0.714, 8.13, 21.649], [9.458, 5.372, 23.415], [2.465, 9.246, 21.946], [1.292, 0.886, 14.057], [8.46, 6.622, 18.11], [8.134, 10.022, 13.372], [-0.058, 6.994, 14.244], [6.95, 8.168, 12.458], [9.204, 4.225, 19.584], [4.587, 6.656, 15.158], [5.051, -0.007, 12.932], [4.399, 4.765, 12.217], [3.482, 6.089, 16.757], [4.218, 0.247, 19.157], [0.87, 5.995, 17.389], [8.081, 5.734, 12.594], [1.168, 8.511, 14.844], [6.137, 3.67, 12.761], [6.077, 2.27, 10.813], [6.52, 5.853, 15.56], [5.706, 8.865, 17.163], [3.344, 2.723, 15.358]]}, "run_times": ["melt and quench of 2 cells with the learned potential PET-MAD, 64 runs (163 atoms): 3,358 to 9,322 s each on 4 vCPUs (AMD EPYC).", "r²SCAN relaxation in VASP, 128 runs (163 atoms): 1,114 to 22,033 s each on 16 vCPUs (AMD EPYC, Intel Xeon).", "HSE06 single point in VASP, 4 runs (163 atoms): 1,211 to 2,397 s each on 16 vCPUs (AMD EPYC, Intel Xeon)."]}